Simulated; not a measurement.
{"formula": "SrLaC4", "space_group": "C2/m", "property": "orbital make-up of the electronic states", "method": {"name": "r²SCAN, with Löwdin's projections of the states", "program": "our DFT code", "known_error": "In our tests on 61 crystals, our DFT code and VASP agreed within 0.05 eV on a centre and 1 point on a share nine times in ten, but another choice of orbitals often changes a share by 10 to 60% of itself, and typically moves a centre by 0.1 eV, or by 0.3 for an early metal's d and 0.7 for a metal's p."}, "notes": ["Our DFT code projects the states on free atoms' orbitals, made orthogonal by Löwdin's method, and our own script averages over energy, so counts and shares are approximate.", "A shell's centre is the mean energy of the middle 80% of its filled states, over all its element's atoms, and its marks are the means around their 10% and 90% points. Its count includes its share of the bonds, so a formally empty shell has one too.", "Energies are from the Fermi level, and states are counted down to −12 eV, or −17 for La 5d and C 2p. A shell may have gaps between its marks, so its centre is a mean and needn't be a level. Weight in a distant band can pull a mark far out, and the centre too.", "Densities of states are of both spins, and are converged to about 5%, except beside narrow peaks and in dips. Those at the Fermi level are averaged over about 0.1 eV, so beside a steep edge they take in its tail.", "The rest of the states lies in shells that aren't named, such as most elements' outer s, or in no orbital, as between the atoms. Most metals' empty p shells aren't projected on, so their neighbours' counts and shares take in part of that weight.", "The empty d shell of Sr is projected on for the shares, and not for the counts.", "The d shells of Sr and La are wide enough to take in part of the neighbours' states, so their weight in the filled states and at the Fermi level can be too high.", "The f shell of La is empty in the free atom, so its count is mixed in from other states, and its weight in the filled states and at the Fermi level depends much on the projection."], "structure": {"cell": {"a": 7.728, "b": 4.004, "c": 7.845, "beta": 117.9}, "sites": [["Sr", "2a", 0, 0, 0], ["La", "2d", 0, 0.5, 0.5], ["C", "4i", 0.197, 0, 0.7879], ["C", "4i", 0.2921, 0, 0.6924]], "relaxed_in": "r²SCAN", "starting_structure": "a calculated one from the Alexandria database"}, "values": {"filled_shells": {"La 5d": {"electrons_per_atom": 1.7, "centre_eV": -3.89, "lower_mark_eV": -8.9, "upper_mark_eV": -0.4}, "La 4f": {"electrons_per_atom": 0.2, "centre_eV": -3.39, "lower_mark_eV": -5.9, "upper_mark_eV": -0.3}, "C 2p": {"electrons_per_atom": 3.1, "centre_eV": -4.36, "lower_mark_eV": -9.0, "upper_mark_eV": -2.8}}, "states_at_the_fermi_level_per_eV_per_atom": 0.19, "mean_states_per_eV_per_atom_in_ranges_from_the_fermi_level": {"−1.5 to 0 eV": 0.11, "−0.3 to 0 eV": 0.18, "0 to 0.3 eV": 0.2, "0 to 1.5 eV": 0.38}, "shares_at_the_fermi_level_percent": {"La 5d": 40, "C 2p": 38, "Sr 4d": 12, "La 4f": 6, "the rest": 3}, "states_at_the_fermi_level_per_eV_per_atom_of_its_element": {"Sr 4d": 0.14, "La 5d": 0.45, "La 4f": 0.068, "C 2p": 0.11}}, "ground_state": {"method": "r²SCAN", "program": "our DFT code", "energy_above_hull_meV_per_atom": 25, "magnetic_order": "none"}, "notes_on_the_results": {"notes": ["Within 1.5 eV of the Fermi level the density of states, per eV and atom and averaged over about 0.1 eV, is highest (0.73) at the upper end of that range. Unaveraged, it is under 0.002, as in a gap or a very light band, from about −2.58 to −1.48 eV."]}, "run_times": {"this_property": ["Our DFT code, r²SCAN single point with density of states, 2 runs (6 atoms, 10×10×10 k-mesh, 19×19×19 k-mesh for the density of states): 33 to 35 s each on 16 vCPUs (AMD EPYC).", "Of these, the runs added for the analysis of the shells (methods run: r²SCAN) used 8.8 vCPU-minutes.", "Of these, the runs added for the analysis of the Fermi level (methods run: r²SCAN) used 9.3 vCPU-minutes.", "A calculation may also rest on runs that weren't added for it."]}}